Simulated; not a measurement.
{"formula": "Ca2Cu3GaAl4", "space_group": "P-4m2", "property": "orbital make-up of the electronic states", "method": {"name": "r²SCAN, with Löwdin's projections of the states", "program": "our DFT code", "known_error": "In our tests on 61 crystals, our DFT code and VASP agreed within 0.05 eV on a centre and 1 point on a share nine times in ten, but another choice of orbitals often changes a share by 10 to 60% of itself, and typically moves a centre by 0.1 eV, or by 0.3 for an early metal's d and 0.7 for a metal's p."}, "notes": ["Our DFT code projects the states on free atoms' orbitals, made orthogonal by Löwdin's method, and our own script averages over energy, so counts and shares are approximate.", "A shell's centre is the mean energy of the middle 80% of its filled states, over all its element's atoms, and its marks are the means around their 10% and 90% points. Its count includes its share of the bonds, so a formally empty shell has one too.", "Energies are from the Fermi level, and states are counted down to −12 eV, or −17 for Ga 4s, Ga 4p and Al 3p. A shell may have gaps between its marks, so its centre is a mean and needn't be a level. Weight in a distant band can pull a mark far out, and the centre too.", "Densities of states are of both spins, and are converged to about 5%, except beside narrow peaks and in dips. Those at the Fermi level are averaged over about 0.1 eV, so beside a steep edge they take in its tail.", "The rest of the states lies in shells that aren't named, such as most elements' outer s, or in no orbital, as between the atoms. Most metals' empty p shells aren't projected on, so their neighbours' counts and shares take in part of that weight.", "The empty d shell of Ca is projected on for the shares, and not for the counts.", "The d shell of Ca is wide enough to take in part of the neighbours' states, so its weight at the Fermi level can be too high."], "values": {"filled_shells": {"Cu 3d": {"electrons_per_atom": 9.7, "centre_eV": -3.47, "lower_mark_eV": -4.1, "upper_mark_eV": -2.7}, "Ga 4s": {"electrons_per_atom": 1.1, "centre_eV": -6.94, "lower_mark_eV": -9.2, "upper_mark_eV": -2.3}, "Ga 4p": {"electrons_per_atom": 2.6, "centre_eV": -3.26, "lower_mark_eV": -6.6, "upper_mark_eV": -0.7}, "Al 3p": {"electrons_per_atom": 2.6, "centre_eV": -2.71, "lower_mark_eV": -6.6, "upper_mark_eV": -0.4}}, "states_at_the_fermi_level_per_eV_per_atom": 0.39, "mean_states_per_eV_per_atom_in_ranges_from_the_fermi_level": {"−1.5 to 0 eV": 0.44, "−0.3 to 0 eV": 0.41, "0 to 0.3 eV": 0.39, "0 to 1.5 eV": 0.31}, "shares_at_the_fermi_level_percent": {"Al 3p": 47, "Ca 3d": 21, "Cu 3d": 8, "Ga 4p": 7, "Ga 4s": 1, "the rest": 16}, "states_at_the_fermi_level_per_eV_per_atom_of_its_element": {"Ca 3d": 0.42, "Cu 3d": 0.098, "Ga 4s": 0.037, "Ga 4p": 0.27, "Al 3p": 0.46}}, "structure": {"cell": {"a": 4.162, "c": 10.499}, "sites": [["Ca", "2g", 0, 0.5, 0.2525], ["Cu", "1a", 0, 0, 0], ["Cu", "2g", 0, 0.5, 0.6293], ["Ga", "1b", 0.5, 0.5, 0], ["Al", "1c", 0.5, 0.5, 0.5], ["Al", "1d", 0, 0, 0.5], ["Al", "2g", 0, 0.5, 0.8604]], "relaxed_in": "r²SCAN", "starting_structure": "a calculated one from the Alexandria database"}, "ground_state": {"method": "r²SCAN", "program": "our DFT code", "energy_above_hull_meV_per_atom": 79, "magnetic_order": "none"}, "notes_on_the_results": {"notes": ["Within 1.5 eV of the Fermi level the density of states, per eV and atom and averaged over about 0.1 eV, is highest (0.50) at −0.85 eV. Within 1.5 eV of the Fermi level it is lowest (0.19) at the upper end of that range."]}, "run_times": {"this_property": ["Our DFT code, r²SCAN single point with density of states, 2 runs (10 atoms, 324 k-points, 1,792-point k-mesh for the density of states): 26 to 31 s each on 16 vCPUs (AMD EPYC).", "Of these, the runs added for the analysis of the shells (methods run: r²SCAN) used 8.3 vCPU-minutes.", "Of these, the runs added for the analysis of the Fermi level (methods run: r²SCAN) used 6.9 vCPU-minutes.", "A calculation may also rest on runs that weren't added for it."]}}